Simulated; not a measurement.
{"formula": "BaPtRhO6", "space_group": "P312", "property": "band gap and magnetic moments under pressure", "method": {"name": "r²SCAN, from cells of slightly less and more volume with the shape and atoms relaxed, at 0 K", "program": "dft", "known_error": "In our tests of r²SCAN on nine mostly stiff crystals without moments, the gap's dE/d ln V was on average 1.0 eV from the measured one and its dE/dP 7 meV per GPa, though a soft crystal's error per GPa can be many times that, and those tests say nothing of a magnet's slopes."}, "notes": ["The remaining notes are on the crystal's structure and ground state.", "The ground state's two gaps alone don't show whether spin–orbit coupling has inverted the bands.", "The magnetic orders were compared without spin–orbit coupling, which is strong on Rh, and can change which is lowest.", "r²SCAN can choose the wrong magnetic order, or give one to a crystal that really has none."], "caution": "Some of these results are doubtful; see the notes after them.", "structure": {"cell": {"a": 5.234, "c": 5.748}, "sites": [["Ba", "1a", 0, 0, 0], ["Pt", "1d", "1/3", "2/3", 0.5], ["Rh", "1f", "2/3", "1/3", 0.5], ["O", "6l", 0.3768, 0.004, 0.3139]], "relaxed_in": "r²SCAN", "starting_structure": "a calculated one from the Alexandria database"}, "values": {"gap_slope_with_pressure_meV_per_GPa": -1.7, "gap_slope_with_log_volume_eV": 0.16, "least_direct_gap_slope_with_log_volume_eV": -0.2, "log_moment_slope_with_log_volume": 0.18, "hydrostatic_bulk_modulus_GPa": 93.7}, "ground_state": {"method": "r²SCAN", "program": "dft", "energy_above_hull_meV_per_atom": 53, "band_gap_eV": 0.05, "band_gap_with_spin_orbit_eV": 0.07, "magnetic_order": "antiferromagnetic", "kind_of_order_is_decided_in_this_method": false}, "notes_on_the_results": {"notes": ["With 1% less and more volume (steps of 0.01 in ln V), and the shape and atoms relaxed, in the same magnetic order, the pressure changes by +0.96 and −0.92 GPa, which is a bulk modulus of 93.7 GPa. Each 1% of volume changes a by 0.19% and c by 0.61%.", "The r²SCAN gap changes by −2 meV when squeezed and by +2 meV when stretched, so dE/d ln V is 0.16 eV and dE/dP is −1.7 meV per GPa.", "The least direct gap changes by +2 meV when squeezed and by −2 meV when stretched, so its dE/d ln V is −0.20 eV and its dE/dP is 2.2 meV per GPa.", "The integral of the spin density's size, which is 0.34 μB per atom, changes by −0.19% when squeezed and by +0.17% when stretched, so d ln m/d ln V is 0.18.", "A slope of under 1 eV in the volume is within the method's error, so even its sign is unsure.", "Spin–orbit coupling may invert the bands, and these values, which leave it out, could then be far off.", "The remaining notes are on the crystal's structure and ground state.", "The magnetic order is undecided, since the lowest states are too close to rank with confidence.", "The Rh ions lie on a symmetry axis and, by a rough count from the net moment, may have their d level partly filled, and no run started from a Jahn–Teller distortion that alternates from ion to ion. So r²SCAN could have missed a gap that needs such a distortion, or an order of the orbitals or charges.", "Without a U, the gap in r²SCAN of a compound with moments on an open d shell can be several times too narrow."]}, "run_times": {"this_property": ["r²SCAN relaxation in a fixed cell, 5 runs (18 atoms, 500 k-points, spin-polarised): from 30 s (1 step) to 49 s (4 steps) on 16 vCPUs (AMD EPYC), summing to 3.4 min.", "r²SCAN single point with band energies, 3 runs (18 atoms, 500 k-points, bands at 130 k-points, spin-polarised): 54 to 59 s each on 16 vCPUs (AMD EPYC), summing to 2.8 min.", "Together these used 99 vCPU-minutes."]}}